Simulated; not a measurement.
{"formula": "Ru3Al2Si3", "space_group": "P-1", "property": "point defect", "of": {"defect": "Al on Ru's site", "site": ["Ru", "2i", 0.3683, 0.0269, 0.2343]}, "method": {"name": "r²SCAN supercell at one k-point, searched from several starting structures in PBEsol, corrected for its size, and set against HSE06's band edges", "program": "VASP 6.6.1, with our DFT code for the band edges and the permittivity, and pydefect 0.10.1 for the correction"}, "notes": ["Charges from +1 to −1 were calculated, in a supercell of 80 atoms whose images lie 10.5 Å apart. There, at one mean-value k-point, away from Γ, VASP relaxed 13 defect structures with PBEsol, and then, with r²SCAN, the best at each charge that the defect held. A relaxation stops, often at its first step in the second functional, once it is predicted to gain under 4 meV more in the first or 8 meV in the second, and that gain is counted. One that runs out of steps may have up to 50 meV left. The size correction (after Kumagai and Oba) uses a static permittivity of 35 to 43 by axis, from our DFT code's perturbation theory with r²SCAN. That functional gives this crystal a direct gap of only 0.19 eV, so the permittivity is a rough one, from a coarse k-mesh that avoids the points of high symmetry. Of three sites it is on the one that is lowest at a charge of +1, by 0.02 and 0.31 eV in PBEsol. Its other charges were started only there, and on another site its levels may differ.", "Only the nearest neighbours are listed, so longer bonds may be left out.", "The remaining notes are on the crystal's structure and ground state.", "In an intermetallic compound, boride, carbide or silicide of a transition metal, the gap in r²SCAN can be too wide as well as too narrow."], "caution": "Some of these results are doubtful; see the notes after them.", "values": {"host_band_gap_eV": 0.6, "stable_charges": [1, 0], "further_charges_may_be_stable": true, "transition_levels": [{"charges": "+1/0", "above_valence_band_eV": 0.45, "below_conduction_band_eV": 0.15}], "formation_energy_with_fermi_level_at_valence_band_top_eV": {"+1": 1.93, "0": 2.38}, "formation_energy_with_fermi_level_in_mid_gap_eV": 2.23, "growth_for_these_energies": {"favours_the_defect": "most", "chemical_potentials_from_elements_at_0_K_eV": {"Al": -0.37, "Ru": -1.56}, "in_equilibrium_with": ["solid RuAl₂ from the Materials Project", "solid RuSi₂ from the Materials Project"]}, "opposite_growth": {"chemical_potentials_from_elements_at_0_K_eV": {"Al": -0.71, "Ru": -0.94}, "in_equilibrium_with": ["solid Ru₄AlSi₃ from our own calculations"], "adds_to_formation_energy_eV": 0.96}, "unpaired_electrons": {"+1": 0, "0": 1}}, "structure": {"cell": {"a": 4.756, "b": 6.635, "c": 7.817, "alpha": 102.7, "beta": 106.35, "gamma": 100.59}, "sites": [["Ru", "2i", 0.0399, 0.2886, 0.4217], ["Ru", "2i", 0.1372, 0.32, 0.0571], ["Ru", "2i", 0.3683, 0.0269, 0.2343], ["Al", "2i", 0.048, 0.643, 0.2681], ["Al", "2i", 0.4219, 0.6749, 0.0592], ["Si", "2i", 0.1891, 0.9771, 0.8884], ["Si", "2i", 0.2657, 0.0253, 0.5227], ["Si", "2i", 0.4589, 0.5848, 0.6484]], "relaxed_in": "r²SCAN", "starting_structure": "a guess, made by putting other elements into another crystal's structure, and relaxing or resizing it with learned potentials"}, "ground_state": {"method": "r²SCAN", "program": "our DFT code", "energy_above_hull_meV_per_atom": 0, "magnetic_order": "none"}, "notes_on_the_results": {"notes": ["Aligned by the mean electrostatic potential, HSE06's valence-band top lies 0.27 eV below r²SCAN's, and its conduction-band bottom 0.13 eV above r²SCAN's, whose gap is 0.21 eV with the supercell's settings. Unless it is said below, a deep level stays put while those edges move, so its depth changes by that edge's shift.", "At a charge of 0 the electron has a wide orbital made of the band's own states, so that electron's energy is counted from the conduction-band bottom, and moves with it from r²SCAN to HSE06.", "At a charge of +1, it has 6 Si at 2.45 to 2.84 Å, 3 Ru at 2.62 to 2.77 Å and 2 Al at 2.64 to 2.94 Å, where Ru had 6 Si at 2.33 to 2.55 Å, 2 Al at 2.53 to 2.82 Å and 2 Ru at 2.83 to 2.96 Å, and lies 0.3 Å off the site. At a charge of 0, with one unpaired electron and 41% of the atoms' spin on five Ru, it has 6 Si at 2.44 to 2.76 Å, 2 Al at 2.62 to 2.95 Å and 3 Ru at 2.63 to 2.79 Å, where Ru had 6 Si at 2.33 to 2.55 Å, 2 Al at 2.53 to 2.82 Å and 2 Ru at 2.83 to 2.96 Å, and lies 0.3 Å off the site.", "The following capture's numbers are only for information, and aren't settled, since a carrier has a wide orbital, which so small a cell confines. At a charge of 0 the defect can capture a hole from the valence-band top, which frees 0.45 eV. The atoms then move, by 1.0 amu^½ Å in mass-weighted distance, and give 0.11 eV to phonons, so the emission peaks at 0.33 eV. Of that relaxation, 0.04 eV is the correction for the cell's size, mostly for the ions' polarisation beyond it. The motion and its forces are only those within the cell. They relax too little within the cell for the phonons' energy to be told from noise, but by a classical estimate the band is 0.18 eV wide at half its height at 300 K. As it came, that energy is 37 meV, for a Huang–Rhys factor of 3.1, which is only for information. The two states' parabolas cross 0.24 eV up, which is the classical barrier to capture without light. Any error in HSE06's gap passes into these energies.", "This method has missed carriers that trap themselves on low-spin Co in its oxides, so it may miss one on Ru here, and a level near a band edge may in truth be deeper. At a charge of −1 the extra electrons spread widely from each of the search's usual starting structures that settled in PBEsol, whose conduction band lies too low. A DX centre isn't ruled out.", "These further numbers aren't settled. A state at a charge of −1 isn't counted, since a carrier is too loosely held for this method to be trusted on its energy. If it is counted, then by r²SCAN's own states, at +1, 0 and −1, (0/−1) lies 0.10 eV below the conduction-band bottom. A carrier in a wide orbital is counted from its band edge there, and moves with it from r²SCAN to HSE06. The energy of so spread an electron depends on the cell. At its one k-point, the perfect crystal's lowest empty level lies 0.18 eV above the conduction-band bottom."], "on_the_method": {"known_error": "This sort of defect wasn't checked systematically, but donors' levels deeper than 0.1 eV were 0.4 eV from measured ones on average, and anion vacancies' 0.6 eV; formation energies were 0.5 eV off for Schottky and Frenkel pairs, nearly all in halides, and a like calculation of neutral oxygen vacancies was 0.8 eV off."}}, "run_times": {"this_property": ["Our DFT code, r²SCAN single point (16 atoms, 45 k-points): 10 s on 4 vCPUs (AMD EPYC).", "Our DFT code, HSE06 single point with band energies, 2 runs (16 atoms, 72 k-points): 4.1 min (bands at 5 k-points) and 4.9 min (bands at 7 k-points) on 16 vCPUs (AMD EPYC).", "Our DFT code, r²SCAN single point with band energies (16 atoms, 96 k-points, bands at 4 k-points): 7 s on 16 vCPUs (AMD EPYC).", "Our DFT code, r²SCAN DFPT permittivity and Born charges with their ground state (16 atoms, 45 k-points): 2.4 min on 16 vCPUs (AMD EPYC).", "Our DFT code, r²SCAN DFPT Γ-point phonons with their ground state (16 atoms, 45 k-points): 44 s on 16 vCPUs (AMD EPYC).", "pydefect, finite-size charge corrections, 15 runs: 2 to 3 s each on 4 vCPUs (AMD EPYC), summing to 43 s.", "Its runs, timed or not, include those on the perfect crystal, and any on an element, but not those behind its hull of competing phases."]}}